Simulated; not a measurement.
{"formula": "La2Au3ZnGa4", "space_group": "P-4m2", "property": "optical response and colour of a metal", "method": {"name": "r²SCAN", "program": "dft", "known_error": "In our tests on 21 metals, its reflectance near 633 nm missed the measured one by 4 percentage points in the median, but by 19 to 28 in copper, TiN and AuAl₂, and in an earlier test by 38 in VN."}, "notes": ["The spectrum is that of independent particles, without local fields or spin–orbit coupling. The free electrons' damping isn't calculated, but taken as 0.1 eV. The transitions between bands are smeared by 0.1 eV, and their lifetimes, which would smooth peaks and dips, are left out.", "A reflectance is a flat surface's at normal incidence, and the colour is that of its mirror reflection in daylight. They and ε are means over polarisations. The film is free-standing and has that mean ε, and the sunlight is AM1.5G. The sphere is far smaller than the wavelength, and a value for a range is a mean over photon energy.", "r²SCAN puts the filled d bands of Au too high, so any transitions from them begin too low, in a true metal by some tenths of an eV. r²SCAN misplaces the f levels of La, so the transitions from or to them are unreliable.", "The lowest plasmon is taken as the first energy at which ε₁ rises through zero with an ε₂ under 2, or under 5 if that zero is sharp. The strongest peak of energy loss can lie far higher. Over 8 eV ε₁ often grazes zero, so the plasmon can be many eV wide, and another zero could have counted. Its energy hasn't been tested against measurement."], "structure": {"cell": {"a": 4.4, "c": 10.611}, "sites": [["La", "2g", 0, 0.5, 0.248], ["Au", "1a", 0, 0, 0], ["Au", "2g", 0, 0.5, 0.6303], ["Zn", "1b", 0.5, 0.5, 0], ["Ga", "1c", 0.5, 0.5, 0.5], ["Ga", "1d", 0, 0, 0.5], ["Ga", "2g", 0, 0.5, 0.8691]], "relaxed_in": "r²SCAN", "starting_structure": "a calculated one from the Alexandria database"}, "values": {"unscreened_plasma_energy_of_free_electrons_eV": 4.95, "least_unscreened_plasma_energy_over_polarisations_eV": 4.04, "polarisation_of_plasmon_and_onset": "across c", "lowest_plasmon_eV": 13.13, "interband_onset_eV": null, "reflectance_percent": {"450 nm": 49, "550 nm": 55, "633 nm": 55, "650 nm": 54}, "permittivity_at_633_nm": {"ε1": -1.9, "ε2": 20}, "interband_ε2": {"0.5 eV": 52, "0.75 eV": 30, "1 eV": 28, "1.25 eV": 21, "1.5 eV": 20, "2 eV": 19, "3 eV": 10, "5 eV": 7.4}, "plasmonic_quality_−ε1/ε2_at_633_nm": 0.1, "colour_CIELAB": {"L*": 79, "a*": -1, "b*": 6, "C*": 6}, "sunlight_absorbed_by_an_opaque_piece_percent": 39, "daylight_through_a_10_nm_film_percent": 27, "width_of_hyperbolic_range_eV": 0.0, "absorption_of_a_small_sphere_in_water_um2_per_um3": {"400 to 700 nm": 19, "700 to 1350 nm": 6.3}, "mean_interband_ε2_from_800_to_2500_nm": 28}, "ground_state": {"method": "r²SCAN", "program": "dft", "energy_above_hull_meV_per_atom": 0, "magnetic_order": "none"}, "notes_on_the_results": {"notes": ["The free electrons' plasma energy is 4.95 eV (5.4 across c and 4.0 along c). The plasmon is given for light polarised across c, where the crystal conducts best. That polarisation's ε₁ first rises through zero at 1.79 eV, but with an ε₂ of 20 that is too damped to count as a plasmon. The lowest zero that is sharp, or has little loss, is the plasmon at 13.13 eV.", "For light polarised across c, the ε₂ of the transitions between bands is already over 1 at 0.3 eV, the lowest energy that is looked at, so no onset is given. A clear window, in which it stays under 1 just above the plasmon, is looked for only where the plasmon lies under 5 eV.", "At 633 nm, depending on the polarisation, it reflects 58% across c and 48% along c, a contrast of 9 points by the unrounded values.", "The absorption of a small sphere of it in water has no strong, clear peak between 0.5 and 5 eV, but rises to 73 μm² per μm³ by 5 eV. The sphere's plasmon needs ε₁ near −3.5 and a small ε₂.", "From 2.46 eV to 2.99 eV, ε₁ is negative for one polarisation and positive for another, and that is the widest of several such stretches. But to count as hyperbolic it has to be larger in size than ε₂ in both, and no such range is 0.05 eV wide. Within that stretch it comes nearest at 2.68 eV, where ε is −4.1 + 11i across c and 2.0 + 12i along c."]}, "run_times": {"this_property": ["r²SCAN single point with independent-particle optics (10 atoms, 294 k-points, 147-point k-mesh for the optics, 157 bands, k·p interpolation between the k-points): 1.9 min on 4 vCPUs (AMD EPYC)."]}}